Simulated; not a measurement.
{"formula": "NaLiIrF6", "space_group": "P-31c", "property": "magnetic ground state among collinear orders", "method": {"name": "r²SCAN", "program": "The DFT code, and the DFT code for spin–orbit coupling, in r²SCAN's locally collinear form", "known_error": "On insulators without a U in our tests, it told rightly whether a magnet has a net moment or is an antiferromagnet in 124 of 135, missed measured ordered moments by 0.4 μB on average, and gave an order to 9 of 22 that really have none. Its competing phases and elements may have used any of our builds. Put on one zero, their energies agreed within 0.13 meV per atom in nine of ten, but about one magnetic run in fifty ended in another state."}, "notes": ["The moments are spins alone, and a site's is that within a sphere whose radius is about 0.4 of its atom's shortest bond. That holds only a third to three quarters of a 4d or 5d ion's spin.", "The values with spin–orbit coupling rest on a further run, with no atom moved and the spins started along c. All the others leave it out.", "The magnetic orders were compared without spin–orbit coupling, which is strong on Ir, and can change which is lowest."], "caution": "Some of these results are doubtful; see the notes after them.", "values": {"magnetic_order": "ferromagnetic", "kind_of_order_is_decided_in_this_method": false, "net_moment_μB_per_formula_unit": 1.0, "magnetisation_T": 0.1, "site_moments_μB": {"Ir": 0.52, "F": 0.04}, "with_spin_orbit": {"sizes_of_spin_moments_μB": {"Ir": 0.07}, "net_spin_moment_μB_per_formula_unit": 0.14}, "without_it_on_the_same_k_points": {"sizes_of_spin_moments_μB": {"Ir": 0.53}, "net_spin_moment_μB_per_formula_unit": 1.0}, "list_of_orders": [{"order": "spins opposed in 2/3 of the Ir–Ir pairs at 5.19 Å and 1/3 at 5.72 Å", "energy_meV_per_magnetic_atom": -0.1}, {"order": "spins opposed in 2/3 of the Ir–Ir pairs at 5.19 Å and half at 5.72 Å", "energy_meV_per_magnetic_atom": -0.1}, {"order": "spins opposed in 2/3 of the Ir–Ir pairs at 5.19 Å and 2/3 at 5.72 Å", "energy_meV_per_magnetic_atom": -0.1}, {"order": "parallel spins", "energy_meV_per_magnetic_atom": 0}]}, "structure": {"cell": {"a": 5.189, "c": 9.748}, "sites": [["Na", "2b", 0, 0, 0], ["Li", "2c", "1/3", "2/3", 0.25], ["Ir", "2d", "2/3", "1/3", 0.25], ["F", "12i", 0.013, 0.3589, 0.6409]], "relaxed_in": "r²SCAN", "starting_structure": "a calculated one from the Alexandria database"}, "ground_state": {"method": "r²SCAN", "program": "The DFT code, and the DFT code for spin–orbit coupling, in r²SCAN's locally collinear form", "energy_above_hull_meV_per_atom": 11}, "notes_on_the_results": {"notes": ["By their coarse meshes of k-points, the list's energies can be several meV off.", "The lowest orders that were compared lie within 1 meV per magnetic atom of each other, so in this method the crystal would order only below about 10 K, if at all, unless other pairs of spins couple more strongly.", "The magnetic order is undecided, since the lowest states are too close to rank with confidence. One of them has opposed spins and no net moment, and the values are for another.", "This is the lowest state found from seven collinear starts. The list's distances and energies, per Ir, are from rougher runs with fewer k-points, on the structure relaxed from parallel spins. The differences below zero are too small for those runs to tell, and the lowest had no final run. In the rougher runs, an opposed order at −0.1 meV per Ir has a gap in r²SCAN that is 0.09 eV wider than parallel spins'. The list leaves out further states, from 0.0 up.", "Without a U, the gap in r²SCAN of a compound with moments on an open d shell can be several times too narrow.", "The two runs' gaps are 0.85 eV with the coupling and 0.52 eV without it, and the gap that is given adds that change to the ground state's own.", "With spin–orbit coupling, Ir's spin density can point many ways within each atom, and r²SCAN has no unique form for that. The run with it takes the locally collinear form, which follows the spin's direction at each point. The gap and Ir's spin can depend strongly on that choice, and on the code. The projected form, which is the DFT code's default and takes only the spin along one axis, tends to give narrower gaps, and the multicollinear form wider ones. None is known to be the most accurate.", "The integral of the spin density's size, whatever its direction, is 1.08 μB per formula unit with the coupling and 1.08 without it."]}}